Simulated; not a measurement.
{"formula": "MgMnRh4Al2", "space_group": "P4/mmm", "property": "magnetic ground state among collinear orders", "method": {"name": "r²SCAN", "program": "dft", "known_error": "On metals of V to Ni other than oxides and halides in our tests, it told rightly whether a magnet has a net moment or is an antiferromagnet in 82 of 96, made strong magnets' net moments 14% too large on average, and gave moments to 13 of 22 that have no magnetic order. Its competing phases and elements may have used any of our builds. Put on one zero, their energies agreed within 0.13 meV per atom in nine of ten, but about one magnetic run in fifty ended in another state."}, "notes": ["The moments are spins alone, and a site's is that within a sphere whose radius is about 0.4 of its atom's shortest bond.", "Plain r²SCAN's moments in the antiferromagnetic metals that we tested were about right where the measured ones are large, but 1 to 2 μB too high where those are about 2 μB or less. Plain r²SCAN also gives moments, small or large, to many metals that have no magnetic order."], "caution": "Some of these results are doubtful; see the notes after them.", "structure": {"cell": {"a": 4.258, "c": 6.024}, "sites": [["Mg", "1a", 0, 0, 0], ["Mn", "1d", 0.5, 0.5, 0.5], ["Rh", "4i", 0, 0.5, 0.2535], ["Al", "1b", 0, 0, 0.5], ["Al", "1c", 0.5, 0.5, 0]], "relaxed_in": "r²SCAN", "starting_structure": "a calculated one from the Open Quantum Materials Database"}, "values": {"magnetic_order": "antiferromagnetic", "kind_of_order_is_decided_in_this_method": true, "net_moment_μB_per_formula_unit": 0.0, "site_moments_μB": {"Mn": [3.82, -3.82], "Rh": [0.12, -0.12, 0.0]}, "list_of_orders": [{"order": "the ground state's order (spins opposed in half of the Mn–Mn pairs at 4.26 Å and all at 6.03 Å)", "energy_meV_per_magnetic_atom": -92}, {"order": "spins opposed in half of the Mn–Mn pairs at 4.26 Å and 2/3 at 6.03 Å", "energy_meV_per_magnetic_atom": -52}, {"order": "spins opposed in none of the Mn–Mn pairs at 4.26 Å and 1/3 at 6.03 Å", "energy_meV_per_magnetic_atom": -25}, {"order": "spins opposed in all of the Mn–Mn pairs at 4.26 Å and 1/3 at 6.03 Å", "energy_meV_per_magnetic_atom": -15.8}, {"order": "parallel spins", "energy_meV_per_magnetic_atom": 0}]}, "ground_state": {"method": "r²SCAN", "program": "dft", "energy_above_hull_meV_per_atom": 0}, "notes_on_the_results": {"notes": ["By their coarse meshes of k-points, the list's energies can be several meV off.", "Spins are opposed in half of the Mn–Mn pairs at 4.26 Å and in all at 6.02 Å. The spins form alternating (101) layers, 3.5 Å apart.", "This is the lowest state found from six collinear starts. The list's distances and energies, per Mn, are from rougher runs with fewer k-points, on the structure relaxed from parallel spins. With the two compared states relaxed and with the full k-points, this state lies 93 meV per Mn below parallel spins. The list leaves out further states, from −3.7 up."]}}